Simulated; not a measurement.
{"formula": "Y2ZrAs3", "space_group": "I4/mmm", "property": "relaxed structure and formation energy", "method": {"name": "r²SCAN", "program": "dft", "known_error": "On compounds other than oxides and halides in our tests, it missed measured formation enthalpies by 0.06 eV per atom and volumes by 1.6% on average. Its competing phases and elements may have used any of our builds. Put on one zero, their energies agreed within 0.13 meV per atom in nine of ten, but about one magnetic run in fifty ended in another state."}, "notes": ["A learned potential took the relaxation's first steps, and DFT finished it. No distortion of lower symmetry was looked for, except any that an order of spins or orbitals brings, so the crystal may be unstable against one.", "The hull is built from a list of measured and predicted phases of these elements, in the same method. Most of those were relaxed by a learned potential and then loosely by DFT, which in a few left the potential's cell as it was.", "In our tests the cohesive energies of 22 transition metals missed by 0.4 eV per atom on average, and a compound carries its elements' errors in proportion.", "The states at the Fermi level are averaged over about 0.1 eV.", "A label such as As1 counts that element's sites, in the structure's order.", "The formation energy is relative to hcp Y (ferromagnetic in r²SCAN, unlike the real metal; the moments lower that metal by about 40 meV per Y atom), ω-Zr (lower in r²SCAN than its usual form) and black As (not its usual form).", "Our list of phases has no other structure of this formula, so none was compared."], "structure": {"cell": {"a": 4.026, "c": 17.024}, "sites": [["Y", "4e", 0, 0, 0.3333], ["Zr", "2a", 0, 0, 0], ["As", "2b", 0, 0, 0.5], ["As", "4e", 0, 0, 0.162]], "relaxed_in": "r²SCAN", "before_relaxation": {"source": "a calculated one from the Alexandria database", "space_group": "I4/mmm", "cell": {"a": 4.036, "c": 17.061}, "sites": [["Y", "4e", 0, 0, 0.3332], ["Zr", "2a", 0, 0, 0], ["As", "2b", 0, 0, 0.5], ["As", "4e", 0, 0, 0.1622]]}}, "values": {"formation_energy_eV_per_atom": -1.612, "energy_above_hull_meV_per_atom": 42, "cohesive_energy_eV_per_atom": 5.37, "band_gap_eV": 0.0, "states_at_fermi_level_per_eV_per_atom": 0.28, "unenhanced_sommerfeld_coefficient_mJ_per_K2_per_mol_of_atoms": 0.65, "density_g_per_cm3": 5.94, "volume_Å3_per_atom": 22.99, "magnetic_order": "none", "dimensions_of_bonding": 3, "is_polar": false, "nearest_neighbours_Å": {"Zr–As": 2.76, "Y–As": 2.84}, "neighbours": {"Y": "6 As (1 at 2.84, 4 at 2.85 and 1 at 2.92 Å) [YAs₆ octahedron]", "Zr": "6 As (2 at 2.76 and 4 at 2.85 Å) [ZrAs₆ octahedron]", "As1": "2 Y at 2.84 Å and 4 Zr at 2.85 Å", "As2": "1 Zr at 2.76 Å and 5 Y (4 at 2.85 and 1 at 2.92 Å)"}, "lowest_mixture_of_other_formulas": [{"formula": "YAs", "space_group": "Fm-3m", "share_of_atoms": 0.667, "formation_energy_eV_per_atom": -1.816, "structure_is_from": "the Materials Project"}, {"formula": "ZrAs", "space_group": "P6_3/mmc", "share_of_atoms": 0.333, "formation_energy_eV_per_atom": -1.332, "structure_is_from": "the Materials Project"}], "energy_above_that_mixture_meV_per_atom": 42}, "notes_on_the_results": {"notes": ["Through its 6 As, Y shares edges with 8 Y and 4 Zr, and corners with 5 Y (Y–As–Y 177 to 180°) and 1 Zr. Through its 6 As, Zr shares edges with 8 Y and 4 Zr, and corners with 2 Y and 4 Zr (Zr–As–Zr 180°).", "No lower state came from starting with parallel or opposed spins. The first, coarse run had moments, which died in the relaxation."]}, "run_times": {"relaxation_and_ground_state": ["The learned potential PET-MAD, first guess at the structure, which DFT may not use (6 atoms): 12 s on 4 vCPUs (AMD EPYC).", "r²SCAN single point, 10 runs: from 6 s (6 atoms, 243 k-points, light settings) to 26 s (12 atoms, 128 k-points, spin-polarised, light settings) on 4 vCPUs (AMD EPYC), summing to 99 s.", "r²SCAN single point (12 atoms, 144 k-points, spin-polarised, light settings): 12 s on 16 vCPUs (AMD EPYC).", "r²SCAN relaxation, 2 runs (6 atoms, 243 k-points, spin-polarised, 4 steps): 4 to 5 s each on 16 vCPUs (AMD EPYC).", "r²SCAN single point with band energies (6 atoms, 400 k-points, bands at 157 k-points): 15 s on 4 vCPUs (AMD EPYC).", "Together these used 14 vCPU-minutes."]}}